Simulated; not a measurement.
{"formula": "CaLaB12", "space_group": "Fm-3m", "property": "Bader charges", "method": {"name": "r²SCAN, with Bader's analysis of the density", "program": "our DFT code", "known_error": "In our tests on over 100 crystals, our DFT code's and VASP's mean charges of an element differed by 0.01 e in the median, and by about 0.3 e at most, in perchlorates, where our DFT code's match a calculation with all the electrons."}, "notes": ["A Bader charge is not an oxidation state: in a salt it's usually smaller, and in an alloy it also counts how the atoms share the space.", "Our own script averages the atoms' charges, and gives any maximum of the density on a bond between two like atoms of a non-metal or metalloid to those atoms.", "Electrons between the atoms, as in an electride, count as an atom's unless the density has a maximum there."], "values": {"mean_charges_e": {"Ca": 1.54, "La": 1.81, "B": -0.28}, "mean_basin_volumes_Å3": {"Ca": 13.2, "La": 19.6, "B": 9.1}}, "structure": {"cell": {"a": 8.286}, "sites": [["Ca", "4a", 0, 0, 0], ["La", "4b", 0.5, 0.5, 0.5], ["B", "48g", 0.1004, 0.25, 0.25]], "relaxed_in": "r²SCAN", "starting_structure": "a calculated one from the Alexandria database"}, "ground_state": {"method": "r²SCAN", "program": "our DFT code", "energy_above_hull_meV_per_atom": 1, "magnetic_order": "none"}, "run_times": {"this_property": ["Our DFT code, r²SCAN single point with Bader charges (14 atoms, 9×9×9 k-mesh): 17 s on 4 vCPUs (AMD EPYC)."]}}